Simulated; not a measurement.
{"formula": "Sr2Pd3CuAl4", "space_group": "P-4m2", "property": "relaxed structure and formation energy", "method": {"name": "r²SCAN", "program": "dft", "known_error": "On alloys and other crystals with few anions or none in our tests, it missed measured formation enthalpies by 0.05 eV per atom and volumes by 1.5% on average. Its competing phases and elements may have used any of our builds. Put on one zero, their energies agreed within 0.13 meV per atom in nine of ten, but about one magnetic run in fifty ended in another state."}, "notes": ["A learned potential took the relaxation's first steps, and DFT finished it. No distortion of lower symmetry was looked for, except any that an order of spins or orbitals brings, so the crystal may be unstable against one.", "The hull is built from a list of measured and predicted phases of these elements, in the same method. Most of those were relaxed by a learned potential and then loosely by DFT, which in a few left the potential's cell as it was.", "In our tests the cohesive energies of 22 transition metals missed by 0.4 eV per atom on average, and a compound carries its elements' errors in proportion.", "The states at the Fermi level are averaged over about 0.1 eV.", "A label such as Pd1 counts that element's sites, in the structure's order.", "Our list of phases has no other structure of this formula, so none was compared."], "structure": {"cell": {"a": 4.437, "c": 10.104}, "sites": [["Sr", "2g", 0, 0.5, 0.2425], ["Pd", "1a", 0, 0, 0], ["Pd", "2g", 0, 0.5, 0.6291], ["Cu", "1b", 0.5, 0.5, 0], ["Al", "1c", 0.5, 0.5, 0.5], ["Al", "1d", 0, 0, 0.5], ["Al", "2g", 0, 0.5, 0.8854]], "relaxed_in": "r²SCAN", "before_relaxation": {"source": "a calculated one from the Alexandria database", "space_group": "P-4m2", "cell": {"a": 4.474, "c": 10.138}, "sites": [["Sr", "2g", 0, 0.5, 0.2421], ["Pd", "1a", 0, 0, 0], ["Pd", "2g", 0, 0.5, 0.6284], ["Cu", "1b", 0.5, 0.5, 0], ["Al", "1c", 0.5, 0.5, 0.5], ["Al", "1d", 0, 0, 0.5], ["Al", "2g", 0, 0.5, 0.8844]]}}, "values": {"formation_energy_eV_per_atom": -0.631, "energy_above_hull_meV_per_atom": 42, "cohesive_energy_eV_per_atom": 4.05, "band_gap_eV": 0.0, "states_at_fermi_level_per_eV_per_atom": 0.51, "unenhanced_sommerfeld_coefficient_mJ_per_K2_per_mol_of_atoms": 1.21, "density_g_per_cm3": 5.56, "volume_Å3_per_atom": 19.89, "magnetic_order": "none", "dimensions_of_bonding": 3, "is_polar": false, "nearest_neighbours_Å": {"Cu–Al": 2.5, "Pd–Al": 2.5, "Sr–Pd": 3.31}, "neighbours": {"Sr": "6 Pd (2 at 3.31 and 4 at 3.39 Å), 2 Cu at 3.31 Å and 9 Al (4 at 3.39, 4 at 3.42 and 1 at 3.61 Å)", "Pd1": "4 Al at 2.50 Å, 4 Cu at 3.14 Å and 4 Sr at 3.31 Å", "Pd2": "5 Al (4 at 2.57 and 1 at 2.59 Å) and 4 Sr at 3.39 Å", "Cu": "4 Al at 2.50 Å, 4 Pd at 3.14 Å and 4 Sr at 3.31 Å", "Al1 and Al2": "4 Pd at 2.57 Å, 4 Al at 3.14 Å and 4 Sr at 3.42 Å", "Al3": "3 Pd (2 at 2.50 and 1 at 2.59 Å), 2 Cu at 2.50 Å and 5 Sr (4 at 3.39 and 1 at 3.61 Å)"}, "lowest_mixture_of_other_formulas": [{"formula": "Sr2Pd4Al5", "space_group": "Pnma", "share_of_atoms": 0.597, "formation_energy_eV_per_atom": -0.77, "structure_is_from": "the Materials Project"}, {"formula": "SrCu7Al6", "space_group": "Cmcm", "share_of_atoms": 0.2, "formation_energy_eV_per_atom": -0.351, "structure_is_by_analogy": true}, {"formula": "Sr2Pd2Al", "space_group": "C2/c", "share_of_atoms": 0.186, "formation_energy_eV_per_atom": -0.692, "structure_is_by_analogy": true}, {"formula": "SrPd3Al2", "space_group": "P6/mmm", "share_of_atoms": 0.017, "formation_energy_eV_per_atom": -0.858, "structure_is_by_analogy": true}], "energy_above_that_mixture_meV_per_atom": 42}, "notes_on_the_results": {"notes": ["The formation energy is relative to fcc Sr (ferromagnetic in r²SCAN, unlike the real metal; the moments lower that metal by about 8 meV per Sr atom), fcc Pd (ferromagnetic in r²SCAN, unlike the real metal; the moments lower that metal by about 10 meV per Pd atom), fcc Cu and fcc Al.", "The Sr₂Pd₂Al in the mixture lies 5 meV per atom below a measured form, which is in space group Fdd2 (COD 1561386).", "No lower state came from starting with parallel spins."]}, "run_times": {"relaxation_and_ground_state": ["The learned potential PET-MAD, first guess at the structure, which DFT may not use (10 atoms): 15 s on 4 vCPUs (AMD EPYC).", "r²SCAN single point, 5 runs (10 atoms): from 12 s (192 k-points, light settings) to 25 s (432 k-points) on 4 vCPUs (AMD EPYC), summing to 1.7 min.", "r²SCAN relaxation (10 atoms, 196 k-points, 5 steps): 11 s on 16 vCPUs (AMD EPYC).", "r²SCAN single point with band energies (10 atoms, 256 k-points, bands at 115 k-points): 13 s on 16 vCPUs (AMD EPYC).", "Together these used 14 vCPU-minutes."]}}